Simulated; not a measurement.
{"formula": "BiZnInF6", "space_group": "P312", "property": "electric field gradients and quadrupole couplings", "method": {"name": "r²SCAN", "program": "dft", "known_error": "In our tests on 74 crystals, 83 quadrupole couplings of various elements lay typically 10% from the measured ones, and within 25% four times in five, though small ones can be far off."}, "notes": ["The gradients are for atoms at rest. Vzz is the tensor's principal value of largest size. A coupling is the size of eQVzz/h, for the isotope's tabulated quadrupole moment Q (Stone, IAEA, INDC(NDS)-0833, 2021, and for Bi arXiv:2503.19488). The gradients are calculated with harder PAW data than usual, which can change the gradients at elements other than Bi by about a tenth.", "Spin–orbit coupling is left out, which can move the gradients at and beside Bi and In. In our tests it moved some heavy elements' by next to nothing, and Bi's in Bi₂Se₃ by over half.", "The remaining notes are on the crystal's structure and ground state.", "Without spin–orbit coupling, the gap in r²SCAN of a compound of Pb, Bi or Po can be far wider than the real one, as it is in PbTe and Bi₂Te₃.", "With spin–orbit coupling a gap in r²SCAN is usually too narrow, so it needn't be nearer the real one than the gap without."], "values": {"sites": {"Bi": {"Vzz_1e21_V_per_m2": 13.6, "asymmetry": 0.0, "Vzz_axis": "along c", "isotope": "209Bi", "quadrupole_coupling_size_MHz": 139, "highest_NQR_line_MHz": 23.1}, "Zn": {"Vzz_1e21_V_per_m2": 0.79, "asymmetry": 0.0, "isotope": "67Zn", "quadrupole_coupling_size_MHz": 2.34, "highest_NQR_line_MHz": 0.701}, "In": {"Vzz_1e21_V_per_m2": -0.72, "asymmetry": 0.0, "isotope": "115In", "quadrupole_coupling_size_MHz": 13.5, "highest_NQR_line_MHz": 2.25}, "F": {"Vzz_1e21_V_per_m2": -5.28, "asymmetry": 0.79}}}, "structure": {"cell": {"a": 5.84, "c": 5.622}, "sites": [["Bi", "1a", 0, 0, 0], ["Zn", "1c", "1/3", "2/3", 0], ["In", "1f", "2/3", "1/3", 0.5], ["F", "6l", 0.0571, 0.3625, 0.2019]], "relaxed_in": "r²SCAN", "starting_structure": "a calculated one from the Alexandria database"}, "ground_state": {"method": "r²SCAN", "program": "dft", "energy_above_hull_meV_per_atom": 178, "magnetic_order": "none"}, "notes_on_the_results": {"notes": ["By Löwdin's projections, Bi's p orbital along the axis of Vzz holds 0.40 electrons, and the two across it 0.43 each on average. These counts move charge from anions to cations, so they compare only between sites with like neighbours, and to about 0.03 electron. In our tests an imbalance of under 0.2 electron followed the gradient poorly."]}, "run_times": {"this_property": ["r²SCAN single point with electric field gradients (9 atoms, 7×7×7 k-mesh, 800 eV cutoff): 25 s on 4 vCPUs (AMD EPYC).", "r²SCAN single point (9 atoms, 7×7×7 k-mesh): 17 s on 4 vCPUs (AMD EPYC).", "Together these used 2.8 vCPU-minutes."]}}